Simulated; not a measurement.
{"formula": "Ba2CaFeO6", "space_group": "Fm-3m", "property": "magnetic ground state among collinear orders", "method": {"name": "r²SCAN+U (U = 2.5 eV on Fe)", "program": "dft", "known_error": "On oxides and halides with a U in our tests, it told rightly whether a magnet has a net moment or is an antiferromagnet in 158 of 184, missed measured ordered moments by 0.3 μB on average, and gave an order to 10 of 11 that really have none. Its competing phases and elements may have used one too. Put on one zero, their energies agreed within 0.13 meV per atom in nine of ten, but about one magnetic run in fifty ended in another state."}, "notes": ["The moments are spins alone, and a site's is that within a sphere whose radius is about 0.4 of its atom's shortest bond."], "caution": "Some of these results are doubtful; see the notes after them.", "values": {"magnetic_order": "ferromagnetic", "kind_of_order_is_decided_in_this_method": true, "net_moment_μB_per_formula_unit": 4.0, "magnetisation_T": 0.33, "site_moments_μB": {"Fe": 2.57, "O": 0.17}, "spin_polarisation_at_fermi_level_percent": -100, "whole_band_gap_of_the_insulating_spin_eV": 1.87, "list_of_orders": [{"order": "parallel spins", "energy_meV_per_magnetic_atom": 0}, {"order": "spins opposed in 1/4 of the Fe–Fe pairs at 5.82 Å", "energy_meV_per_magnetic_atom": 21}, {"order": "spins opposed in half of the Fe–Fe pairs at 5.82 Å", "energy_meV_per_magnetic_atom": 47}, {"order": "spins opposed in 2/3 of the Fe–Fe pairs at 5.82 Å", "energy_meV_per_magnetic_atom": 77}]}, "structure": {"cell": {"a": 8.237}, "sites": [["Ba", "8c", 0.25, 0.25, 0.25], ["Ca", "4a", 0, 0, 0], ["Fe", "4b", 0.5, 0.5, 0.5], ["O", "24e", 0.2753, 0, 0]], "relaxed_in": "r²SCAN+U (U = 2.5 eV on Fe)", "starting_structure": "a calculated one from the Open Quantum Materials Database"}, "ground_state": {"method": "r²SCAN+U", "program": "dft", "energy_above_hull_meV_per_atom": 76}, "notes_on_the_results": {"notes": ["By their coarse meshes of k-points, the list's energies can be several meV off.", "The polarisation is averaged over about 0.1 eV, and is negative since it favours the minority spin.", "This is the lowest state found from 12 collinear starts. The list's distances and energies, per Fe, are from rougher runs with fewer k-points, on the structure relaxed from parallel spins. With the two compared states relaxed and with the full k-points, the best other state of short period (spins opposed in half of the pairs at 5.82 Å) lies 39 meV per Fe higher. An order that turns over less often, as with two layers up and two down, or unevenly, as with one spin in four, lies closer to parallel spins, at +20 meV per Fe with the full k-points, but isn't counted as the best other state. The list leaves out the state without moments, which lies at +2748.", "The Fe ions lie on a symmetry axis and, by a rough count from the net moment, may have their d level partly filled. Uniform strains that split it led to no clearly lower state, but no run started from a Jahn–Teller distortion that alternates from ion to ion. So r²SCAN+U could have missed a gap that needs such a distortion, or an order of the orbitals or charges.", "The electrons with a U may settle in several states, and this is the lowest that a search found in this cell.", "It is a half-metal, with its gap in the majority spin.", "The crystal comes out as a metal with its U, which suits insulators: a U favours moments, and an order of charges or orbitals that would open a gap can be missed."]}}